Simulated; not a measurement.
{"formula": "SrWO4", "space_group": "I4_1/a", "property": "point defect", "of": {"defect": "interstitial Sr"}, "method": {"name": "DD-RSH-CAM supercell at one k-point, with the atoms held where r²SCAN left them after a search in PBEsol, and corrected for its size", "program": "VASP 6.6.1, with our DFT code for the band gap and the permittivities, and pydefect 0.10.1 for the correction", "known_error": "This sort of defect wasn't checked systematically, but donors' levels deeper than 0.1 eV were 0.4 eV from measured ones on average, and anion vacancies' 0.2 eV."}, "notes": ["Charges from +2 to −2 were calculated, in a supercell of 60 atoms whose images lie 10.5 Å apart. There, at one k-point, VASP relaxed twelve defect structures with PBEsol, and then, with r²SCAN, the best at each charge that the defect held. A relaxation stops, often at its first step in the second functional, once it is predicted to gain under 4 meV more in the first or 8 meV in the second, and that gain is counted. One that runs out of steps may have up to 50 meV left. The size correction (after Kumagai and Oba) uses a static permittivity of 7.6 to 9.2 by axis.", "A charge more negative than 0 would be unusual for this defect, and isn't counted. Its last electrons may be trapped on the host's atoms beside it.", "Each charge's spin was chosen in PBEsol, at a k-point that splits degenerate levels, so a higher one may be the true one. Only a few of its possible places were calculated, so a lower one may have been missed. Only the nearest neighbours are listed, so longer bonds may be left out.", "The remaining notes are on the crystal's structure and ground state.", "In a wide-gap oxide of Ti, V, Nb, Ta, Mo or W, the gap in r²SCAN is typically 0 to 15% below the measured edge of absorption, by our tests."], "caution": "Some of these results are doubtful; see the notes after them.", "structure": {"origin_choice": 2, "cell": {"a": 5.431, "c": 11.936}, "sites": [["Sr", "4a", 0, 0.25, 0.125], ["W", "4b", 0, 0.25, 0.625], ["O", "16f", 0.1411, 0.015, 0.7076]], "relaxed_in": "r²SCAN", "starting_structure": "a calculated one from the Materials Project"}, "values": {"host_band_gap_eV": 7.92, "stable_charges": [2, 1, 0], "further_charges_may_be_stable": true, "transition_levels": [{"charges": "+2/+1", "above_valence_band_eV": 5.01, "below_conduction_band_eV": 2.91}, {"charges": "+1/0", "above_valence_band_eV": 6.17, "below_conduction_band_eV": 1.76}]}, "ground_state": {"method": "r²SCAN", "program": "our DFT code", "energy_above_hull_meV_per_atom": 0, "magnetic_order": "none"}, "notes_on_the_results": {"notes": ["VASP then ran DD-RSH-CAM on five of the defect's structures and on the perfect cell, with the atoms held. Those are the states that were stable in r²SCAN or might become so, and the hybrid hasn't tested any other charge. The valence-band top is the perfect cell's highest level, moved by r²SCAN's step from its k-point to the true top, and the gap of 7.9 eV is DD-RSH-CAM's by our DFT code. These values leave out spin–orbit coupling, which narrows the ground state's gap by 0.05 eV. DD-RSH-CAM's share of exact exchange falls from 100% at short range to 30% at long range, which is the inverse of the crystal's electronic permittivity, and is half way between at 0.3 Å. Where a band edge is made of d levels whose shell isn't full, DD-RSH-CAM's gap can be far too wide: by 1 to 3 eV in the monoxides from MnO to NiO (Liu et al., 2020, J. Phys.: Condens. Matter 32, 015502). In our tests it is 0.7 eV too wide in TiO₂, whose shell is empty, and in LiCoO₂, whose cobalt has no moment, it is 6.5 eV where HSE06 gives 4.2.", "The study in r²SCAN has these doubts. At a charge of −1, but for the move of the conduction-band bottom to HSE06's, electrons are bound hardly more deeply than in the perfect crystal, if at all, and may lie on the host. So that charge isn't counted. Whether a charge more negative than 0 is stable isn't known, since that turns on an energy that this method can't give. The hybrid ran only on its structures, so a level beside a charge of −1 isn't settled here either.", "As the Fermi level rises through the gap, the defect's charge seems to go from +2 to +1, then 0, then −1, then −2. (+2/+1) lies 5.01 eV above the valence-band top and 2.91 eV below the conduction-band bottom. (+1/0) lies 6.17 eV above the valence-band top and 1.76 eV below the conduction-band bottom. (0/−1) isn't settled, and came out 6.18 eV above the valence-band top and 1.74 eV below the conduction-band bottom. (−1/−2) isn't settled, and came out 7.87 eV above the valence-band top and 0.05 eV below the conduction-band bottom.", "Counting from the valence-band top, the study from r²SCAN's energies, in HSE06's gap of 6.0 eV, has (+2/+1) at 4.04 eV; (+1/0) at 4.82 eV; (0/−1) at 5.20 eV; (−1/−2) at 5.98 eV. That puts (+2/+1) 2.00 eV, (+1/0) 1.22 eV, (0/−1) 0.85 eV and (−1/−2) 0.07 eV below HSE06's conduction-band bottom. Not all of that study's levels are settled.", "At a charge of +2, it has 6 O at 2.33 to 2.42 Å. At a charge of +1, with one unpaired electron and 85% of the atoms' spin on one W, it has 6 O at 2.36 to 2.43 Å. At a charge of 0, with two unpaired electrons and 83% of the atoms' spin on two W, it has 6 O at 2.40 Å. At a charge of −1, with one unpaired electron and 85% of the atoms' spin on one W, it has 6 O at 2.39 to 2.63 Å and 1 W at 2.82 Å. At a charge of −2, it has 6 O at 2.40 to 2.58 Å and 1 W at 2.84 Å.", "At a charge of 0, DD-RSH-CAM leaves a force of 2.4 eV/Å, net of any in the perfect cell, on an atom, so that state might gain up to some tenths of an eV by relaxing.", "So near the conduction-band bottom, and at so high a charge, (−1/−2) may not lie in the gap at all, given the error of the correction for the cell's size."]}, "run_times": {"this_property": ["Our DFT code, r²SCAN DFPT permittivity and Born charges with their ground state (12 atoms, 75 k-points): 42 s on 16 vCPUs (Intel Xeon).", "Our DFT code, RPA@r²SCAN dielectric matrix at one q-point with its ground state (12 atoms, 4 k-points, 734 empty bands, 150 eV screening cutoff): 16 s on 16 vCPUs (AMD EPYC).", "Our DFT code, DD-RSH-CAM single point (12 atoms, 32 k-points): 24 s on 16 vCPUs (Intel Xeon).", "Our DFT code, DD-RSH-CAM's screened stand-in single point with band energies (12 atoms, 32 k-points, bands at 1 k-point): 44 s on 16 vCPUs (Intel Xeon).", "Our DFT code, r²SCAN single point (12 atoms, 75 k-points): 4 s on 4 vCPUs (AMD EPYC).", "Our DFT code, HSE06 single point with band energies (12 atoms, 32 k-points, bands at 1 k-point): 25 s on 16 vCPUs (AMD EPYC).", "Our DFT code, r²SCAN single point with band energies (12 atoms, 128 k-points, bands at 4 k-points): 10 s on 4 vCPUs (Intel Xeon).", "Our DFT code, r²SCAN DFPT Γ-point phonons, permittivity and Born charges with their ground state (12 atoms, 75 k-points): 3.2 min on 16 vCPUs (AMD EPYC).", "pydefect, finite-size charge corrections, 17 runs: 2 to 3 s each on 4 vCPUs (AMD EPYC), summing to 39 s.", "Its runs, timed or not, include those on the perfect crystal, and the semilocal search for the defect's structures."]}}